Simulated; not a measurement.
{"formula": "C14H14N4O3S", "space_group": "P2_1", "property": "relaxed structure and formation energy", "method": {"name": "r²SCAN+rVV10", "program": "dft", "known_error": "On molecular and organic crystals with hydrogen in our tests, none with a Hubbard U, it put 14 formation energies 0.1 eV per atom below their measured enthalpies, and made volumes 5% too small, on average. Its competing phases and elements may have used any of our builds. Put on one zero, their energies agreed within 0.13 meV per atom in nine of ten, but about one magnetic run in fifty ended in another state."}, "notes": ["The hull is built from a list of measured and predicted phases of these elements, in the same method. Most of those were relaxed by a learned potential and then loosely by DFT, which in a few left the potential's cell as it was.", "The formation energy leaves out zero-point energy, which matters with so much hydrogen, and in our tests those of compounds rich in N–H bonds lay 0.06 to 0.19 eV per atom below their measured enthalpies.", "The cohesive energy is relative to free atoms, and not to free molecules.", "An organic compound can lie far above the hull and still keep, since its bonds change only over high barriers.", "The groups are judged by their atoms' distances, and leave out bonds to metals.", "A label such as C1 counts that element's sites, in the structure's order.", "The formation energy is relative to graphite, H₂ molecules, O₂ molecules, N₂ molecules and orthorhombic S₈.", "Our list of phases has no other structure of this formula, so none was compared.", "In a crystal of molecules, the gap in r²SCAN+rVV10 was typically 35 to 45% narrower than by G₀W₀ in our tests."], "structure": {"cell": {"a": 5.404, "b": 17.906, "c": 6.987, "beta": 97.02}, "sites": [["C", "2a", 0.0328, 0, 0.0284], ["C", "2a", 0.0809, 0.2505, 0.609], ["C", "2a", 0.1082, 0.406, 0.599], ["C", "2a", 0.1051, 0.6807, 0.9316], ["C", "2a", 0.1047, 0.8694, 0.4877], ["C", "2a", 0.1181, 0.7916, 0.4788], ["C", "2a", 0.1476, 0.5534, 0.0948], ["C", "2a", 0.1465, 0.7555, 0.9594], ["C", "2a", 0.2405, 0.2419, 0.1751], ["C", "2a", 0.2656, 0.6141, 0.9769], ["C", "2a", 0.2952, 0.2873, 0.6904], ["C", "2a", 0.3073, 0.3648, 0.6893], ["C", "2a", 0.3158, 0.9089, 0.6001], ["C", "2a", 0.4696, 0.5309, 0.3674], ["H", "2a", 0.0703, 0.1901, 0.6113], ["H", "2a", 0.0875, 0.3488, 0.1006], ["H", "2a", 0.0401, 0.5812, 0.1981], ["H", "2a", 0.1212, 0.4664, 0.5932], ["H", "2a", 0.211, 0.1219, 0.189], ["H", "2a", 0.2697, 0.9984, 0.4121], ["H", "2a", 0.2854, 0.7635, 0.5423], ["H", "2a", 0.3174, 0.5891, 0.8442], ["H", "2a", 0.3076, 0.7868, 0.0183], ["H", "2a", 0.4272, 0.2551, 0.2369], ["H", "2a", 0.3621, 0.455, 0.1631], ["H", "2a", 0.4533, 0.2542, 0.7515], ["H", "2a", 0.4367, 0.6329, 0.0624], ["H", "2a", 0.4729, 0.3934, 0.7567], ["O", "2a", 0.0315, 0.9331, 0.9807], ["O", "2a", 0.1723, 0.0286, 0.1675], ["O", "2a", 0.4476, 0.8774, 0.7323], ["N", "2a", 0.0699, 0.2917, 0.1077], ["N", "2a", 0.1378, 0.1745, 0.1526], ["N", "2a", 0.3399, 0.5091, 0.2031], ["N", "2a", 0.3534, 0.9816, 0.5457], ["S", "2a", 0.4304, 0.614, 0.4715]], "relaxed_in": "r²SCAN+rVV10", "before_relaxation": {"source": "a measured one from the Crystallography Open Database", "space_group": "P2_1", "cell": {"a": 5.699, "b": 17.916, "c": 7.052, "beta": 99.42}, "sites": [["C", "2a", 0.0271, 0, 0.0247], ["C", "2a", 0.0637, 0.2518, 0.6133], ["C", "2a", 0.0912, 0.406, 0.5904], ["C", "2a", 0.1135, 0.6787, 0.9289], ["C", "2a", 0.1159, 0.8694, 0.4881], ["C", "2a", 0.1289, 0.7924, 0.475], ["C", "2a", 0.1532, 0.5531, 0.0955], ["C", "2a", 0.1589, 0.7519, 0.9594], ["C", "2a", 0.2093, 0.2438, 0.1763], ["C", "2a", 0.2616, 0.6111, 0.9732], ["C", "2a", 0.2701, 0.2885, 0.6867], ["C", "2a", 0.2837, 0.3644, 0.6797], ["C", "2a", 0.3246, 0.9087, 0.5998], ["C", "2a", 0.4711, 0.53, 0.3687], ["H", "2a", 0.0539, 0.2001, 0.6232], ["H", "2a", 0.0577, 0.3385, 0.1021], ["H", "2a", 0.0699, 0.5802, 0.1853], ["H", "2a", 0.1013, 0.4577, 0.5835], ["H", "2a", 0.1981, 0.1356, 0.1941], ["H", "2a", 0.2666, 0.9963, 0.443], ["H", "2a", 0.2688, 0.7679, 0.5262], ["H", "2a", 0.285, 0.5878, 0.8535], ["H", "2a", 0.3036, 0.7724, 0.0159], ["H", "2a", 0.3642, 0.2563, 0.2303], ["H", "2a", 0.3645, 0.4644, 0.1652], ["H", "2a", 0.4026, 0.2611, 0.7418], ["H", "2a", 0.4165, 0.6258, 0.0413], ["H", "2a", 0.4227, 0.3885, 0.735], ["O", "2a", 0.0259, 0.9343, 0.9747], ["O", "2a", 0.162, 0.0283, 0.1623], ["O", "2a", 0.4537, 0.8773, 0.7309], ["N", "2a", 0.0425, 0.2907, 0.1062], ["N", "2a", 0.121, 0.1757, 0.1577], ["N", "2a", 0.3391, 0.5082, 0.2074], ["N", "2a", 0.3596, 0.9804, 0.5434], ["S", "2a", 0.4451, 0.6138, 0.4692]]}}, "values": {"formation_energy_eV_per_atom": -0.226, "energy_above_hull_meV_per_atom": 180, "cohesive_energy_eV_per_atom": 4.99, "band_gap_eV": 2.85, "gap_is_direct": true, "least_direct_gap_eV": 2.85, "density_g_per_cm3": 1.58, "volume_Å3_per_atom": 9.32, "magnetic_order": "none", "covalent_groups_of_non_metals_per_formula_unit": {"C14H14N4O3S": 1}, "dimensions_of_bonding": 0, "is_polar": true, "nearest_neighbours_Å": {"H–N": 1.02, "C–H": 1.07, "C–O": 1.23, "C–N": 1.33, "C–C": 1.37, "C–S": 1.68}, "neighbours": {"C1": "2 O at 1.24 and 1.26 Å (125° apart) and 1 C at 1.55 Å", "C2, C3, C6, C11 and C12": "1 H at 1.08 to 1.09 Å and 2 C at 1.38 to 1.40 Å (C–C–C 120 to 121°)", "C4": "2 C at 1.37 and 1.49 Å and 1 N at 1.38 Å", "C5": "3 C (2 at 1.40 and 1 at 1.48 Å)", "C7": "1 H at 1.10 Å, 1 N at 1.45 Å and 2 C at 1.55 Å", "C8": "1 H at 1.07 Å, 1 N at 1.37 Å and 1 C at 1.37 Å (N–C–C 107°)", "C9": "1 H at 1.07 Å and 2 N at 1.33 Å (N–C–N 108°)", "C10": "2 H at 1.09 and 1.10 Å (108° apart) and 2 C at 1.49 and 1.55 Å (C–C–C 114°)", "C13": "1 O at 1.23 Å, 1 N at 1.38 Å and 1 C at 1.48 Å", "C14": "2 N at 1.33 and 1.39 Å (117° apart) and 1 S at 1.68 Å", "H1, H3, H4, H7, H8, H9, H10, H12, H13 and H14": "1 C at 1.07 to 1.10 Å", "H2 and H5": "1 N at 1.03 to 1.04 Å, facing 1 O at 1.69 to 1.71 Å (N–H···O 147 to 149°)", "H6 and H11": "1 N at 1.02 to 1.03 Å, facing 1 O at 1.81 to 1.83 Å (N–H···O 134 to 171°)", "O1, O2 and O3": "1 C at 1.23 to 1.26 Å", "N1, N2, N3 and N4": "1 H at 1.02 to 1.04 Å and 2 C at 1.33 to 1.45 Å (C–N–C 109 to 127°)", "S": "1 C at 1.68 Å"}, "lowest_mixture_of_other_formulas": [{"formula": "C", "share_of_atoms": 0.361}, {"formula": "NH4CH2O2N", "space_group": "Ibam", "share_of_atoms": 0.306, "formation_energy_eV_per_atom": -0.731, "structure_is_from": "the Materials Project"}, {"formula": "(NH4)2S", "space_group": "Fm-3m", "share_of_atoms": 0.229, "formation_energy_eV_per_atom": -0.377, "structure_is_from": "OQMD"}, {"formula": "(NH4)2SO4", "space_group": "Pna2_1", "share_of_atoms": 0.104, "formation_energy_eV_per_atom": -0.92, "structure_is_from": "the Materials Project"}], "energy_above_that_mixture_meV_per_atom": 180}, "measured": ["Measured at 298 K: a = 5.699 Å, b = 17.916 Å, c = 7.052 Å and β = 99.42° (Ngah et al., Acta Crystallographica E, 2005; COD 2206046). The relaxed volume is 5.5% smaller. In the measured cell, the relaxed fractional coordinates put every atom but H within 0.19 Å of its measured place, and every H within 0.36 Å. A measured place of H is often rough, above all where it was found with X-rays, which hardly see H and put it too near the atom that it is bonded to."], "notes_on_the_results": {"notes": ["DFT reaches this structure both by itself and after a learned potential has taken the relaxation's first steps. No distortion of lower symmetry was looked for, except any that an order of spins or orbitals brings, so the crystal may be unstable against one.", "Its volume ends 6% smaller than in the measured structure from which it began. The calculation leaves out thermal and zero-point expansion.", "The strongest bonds, judged by their lengths, form separate C₁₄H₁₄O₃N₄S groups, and the shortest contact between those is H–O at 1.71 Å. Between atoms other than H it is O–N at 2.65 Å.", "No moments survive from a start with parallel spins.", "The band gap is direct, at Γ."]}, "run_times": {"relaxation_and_ground_state": ["The learned potential PET-MAD, first guess at the structure, which DFT may not use (72 atoms): 40 s on 4 vCPUs (Intel Xeon).", "r²SCAN+rVV10 single point, 2 runs (72 atoms, 16 k-points, spin-polarised): 28 s each on 16 vCPUs.", "r²SCAN+rVV10 relaxation, 4 runs (72 atoms): from 16 s (16 k-points, 2 steps) to 60 s (72 k-points, 2 steps) on 16 vCPUs (Intel Xeon), summing to 2.7 min.", "r²SCAN+rVV10 single point with band energies, 2 runs (72 atoms, 16 k-points): 29 s (bands at 11 k-points) and 38 s (bands at 44 k-points) on 16 vCPUs (Intel Xeon).", "Together these used 79 vCPU-minutes."]}}